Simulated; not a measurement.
{"series": "A free film of a compound in the phase polar orthorhombic (Pca2₁) with (101) faces, 8 layers of cations thick, in a 1×2 cell, at its crystal's own lattice, with 1 × (OH⁻ added on the polarisation's positive face and H⁺ added on its negative one) in the cell", "what_changes": "the compound", "about": "These values are gathered from the members' own records, and the series may have further members that aren't given here. A pair of members is compared in the methods that have both. The methods disagree on it if two put it in opposite orders, each by more than any stated margin, and it's otherwise too close to tell if one is within that margin. Signs are counted likewise. A percentage is null where the mean size is within the margin. Agreement between methods doesn't show that they're right.", "quantities": [{"quantity": "the film's energy over the compound's usual crystal, against free H2O at 0 K, in meV per cation", "methods_and_checks": ["Single points, in VASP unless another code is named, on r²SCAN+rVV10 structures that the learned potential PET-MAD searched, at 0 K with static nuclei. One-shot HSE06 is HSE06's energy and levels on r²SCAN+rVV10's orbitals, without self-consistency. It hasn't been checked against measurements. A search with twice the effort, from another seed, found a lower form, by over 0.02 J/m², in 3 of 34 films with an ending or moved ions that keep their phase. The largest gain was 0.09 J/m², or 8% of their mean surface energy. The records give the forms so found, but a film with no such start may have missed as much."], "members": [{"member": "HfO2", "note": "Its faces have over 11 μC/cm² of uncancelled charge. The bare film that its change counts from is only metastable, 0.27 J/m² over one that has left the phase, in r²SCAN+rVV10.", "r²SCAN+rVV10": 590.0, "r²SCAN": 536.0, "PBEsol": 505.7, "LDA": 552.0, "one-shot HSE06": 508.5}, {"member": "ZrO2", "note": "Its faces have over 11 μC/cm² of uncancelled charge. The bare film that its change counts from is only metastable, 0.24 J/m² over one that has left the phase, in r²SCAN+rVV10.", "r²SCAN+rVV10": 535.7, "r²SCAN": 485.1, "PBEsol": 464.0, "LDA": 509.9, "one-shot HSE06": 469.3}, {"member": "Hf0.5Zr0.5O2", "note": "Its faces have over 11 μC/cm² of uncancelled charge. The bare film that its change counts from is only metastable, 0.21 J/m² over one that has left the phase, in r²SCAN+rVV10.", "r²SCAN+rVV10": 555.3, "r²SCAN": 501.4, "PBEsol": 477.2, "LDA": 525.8, "one-shot HSE06": 478.9}], "agreement": {"margin": 3.0, "all methods": {"on_each_member's_sign": {"agree": 3, "disagree": 0}, "on_each_pair's_order": {"agree": 3, "disagree": 0}}, "r²SCAN against r²SCAN+rVV10": {"on_each_member's_sign": {"agree": 3, "disagree": 0}, "on_each_pair's_order": {"agree": 3, "disagree": 0}, "mean_difference": -52.8, "mean_absolute_difference_as_percent_of_the_mean_size": 9.4, "mean_absolute_difference_in_changes_between_members_as_percent_of_their_mean_size": 6.3}, "PBEsol against r²SCAN+rVV10": {"on_each_member's_sign": {"agree": 3, "disagree": 0}, "on_each_pair's_order": {"agree": 3, "disagree": 0}, "mean_difference": -78.0, "mean_absolute_difference_as_percent_of_the_mean_size": 13.9, "mean_absolute_difference_in_changes_between_members_as_percent_of_their_mean_size": 23.2}, "LDA against r²SCAN+rVV10": {"on_each_member's_sign": {"agree": 3, "disagree": 0}, "on_each_pair's_order": {"agree": 3, "disagree": 0}, "mean_difference": -31.1, "mean_absolute_difference_as_percent_of_the_mean_size": 5.6, "mean_absolute_difference_in_changes_between_members_as_percent_of_their_mean_size": 22.5}, "one-shot HSE06 against r²SCAN+rVV10": {"on_each_member's_sign": {"agree": 3, "disagree": 0}, "on_each_pair's_order": {"agree": 3, "disagree": 0}, "mean_difference": -74.8, "mean_absolute_difference_as_percent_of_the_mean_size": 13.3, "mean_absolute_difference_in_changes_between_members_as_percent_of_their_mean_size": 27.8}}}, {"quantity": "the film's gap, in eV", "methods_and_checks": ["Single points, in VASP unless another code is named, on r²SCAN+rVV10 structures that the learned potential PET-MAD searched, at 0 K with static nuclei. One-shot HSE06 is HSE06's energy and levels on r²SCAN+rVV10's orbitals, without self-consistency. The crystals' ionisation energies in HSE06, one-shot or self-consistent, against 9 from photoemission on oxides and GaN: 7% off on average (our mark is 10%), and 3 are too large in size; the changes between them are 71% off (mark 50%), and 24 of 27 go the right way. This missed our marks. A search with twice the effort, from another seed, found a lower form, by over 0.02 J/m², in 3 of 34 films with an ending or moved ions that keep their phase. The largest gain was 0.09 J/m², or 8% of their mean surface energy. The records give the forms so found, but a film with no such start may have missed as much. With hydrogen on the faces, the levels depend on which of several nearly tied arrangements is lowest. In 33 of our first 94 watered films with several forms, those within 0.1 eV of each other differed by over 0.5 eV in the vacuum's step, and by up to 1.9 eV, or 30% of an ionisation energy. One-shot gaps are wider than self-consistent ones by 10% in TiO2, 32% in CeO2, and within 5% of them in our other compounds that had both."], "members": [{"member": "HfO2", "note": "Its faces have over 11 μC/cm² of uncancelled charge. The bare film that its change counts from is only metastable, 0.27 J/m² over one that has left the phase, in r²SCAN+rVV10.", "r²SCAN+rVV10": 3.11, "one-shot HSE06": 4.16}, {"member": "ZrO2", "note": "Its faces have over 11 μC/cm² of uncancelled charge. The bare film that its change counts from is only metastable, 0.24 J/m² over one that has left the phase, in r²SCAN+rVV10.", "r²SCAN+rVV10": 3.19, "one-shot HSE06": 4.34}, {"member": "Hf0.5Zr0.5O2", "note": "Its faces have over 11 μC/cm² of uncancelled charge. The bare film that its change counts from is only metastable, 0.21 J/m² over one that has left the phase, in r²SCAN+rVV10.", "r²SCAN+rVV10": 3.36, "one-shot HSE06": 4.43}], "agreement": {"margin": 0.05, "one-shot HSE06 against r²SCAN+rVV10": {"on_each_member's_sign": {"agree": 3, "disagree": 0}, "on_each_pair's_order": {"agree": 3, "disagree": 0}, "mean_difference": 1.09, "mean_absolute_difference_as_percent_of_the_mean_size": 33.9, "mean_absolute_difference_in_changes_between_members_as_percent_of_their_mean_size": 40.0}}}, {"quantity": "the energy of the change from the bare film, against free H2O at 0 K, in eV for each pair of charges", "methods_and_checks": ["Single points, in VASP unless another code is named, on r²SCAN+rVV10 structures that the learned potential PET-MAD searched, at 0 K with static nuclei. One-shot HSE06 is HSE06's energy and levels on r²SCAN+rVV10's orbitals, without self-consistency. It hasn't been checked against measurements. A search with twice the effort, from another seed, found a lower form, by over 0.02 J/m², in 3 of 34 films with an ending or moved ions that keep their phase. The largest gain was 0.09 J/m², or 8% of their mean surface energy. The records give the forms so found, but a film with no such start may have missed as much."], "members": [{"member": "HfO2", "note": "Its faces have over 11 μC/cm² of uncancelled charge. The bare film that its change counts from is only metastable, 0.27 J/m² over one that has left the phase, in r²SCAN+rVV10.", "r²SCAN+rVV10": -4.085, "r²SCAN": -3.889, "PBEsol": -3.637, "LDA": -3.936, "one-shot HSE06": -3.574}, {"member": "ZrO2", "note": "Its faces have over 11 μC/cm² of uncancelled charge. The bare film that its change counts from is only metastable, 0.24 J/m² over one that has left the phase, in r²SCAN+rVV10.", "r²SCAN+rVV10": -3.809, "r²SCAN": -3.674, "PBEsol": -3.34, "LDA": -3.692, "one-shot HSE06": -3.46}, {"member": "Hf0.5Zr0.5O2", "note": "Its faces have over 11 μC/cm² of uncancelled charge. The bare film that its change counts from is only metastable, 0.21 J/m² over one that has left the phase, in r²SCAN+rVV10.", "r²SCAN+rVV10": -3.749, "r²SCAN": -3.628, "PBEsol": -3.327, "LDA": -3.449, "one-shot HSE06": -3.359}], "agreement": {"margin": 0.03, "all methods": {"on_each_member's_sign": {"agree": 3, "disagree": 0}, "on_each_pair's_order": {"agree": 2, "disagree": 0, "too_close_to_tell": 1}}, "r²SCAN against r²SCAN+rVV10": {"on_each_member's_sign": {"agree": 3, "disagree": 0}, "on_each_pair's_order": {"agree": 3, "disagree": 0}, "mean_difference": 0.151, "mean_absolute_difference_as_percent_of_the_mean_size": 3.9, "mean_absolute_difference_in_changes_between_members_as_percent_of_their_mean_size": 22.3}, "PBEsol against r²SCAN+rVV10": {"on_each_member's_sign": {"agree": 3, "disagree": 0}, "on_each_pair's_order": {"agree": 2, "disagree": 0, "too_close_to_tell": 1}, "mean_difference": 0.446, "mean_absolute_difference_as_percent_of_the_mean_size": 11.5, "mean_absolute_difference_in_changes_between_members_as_percent_of_their_mean_size": 14.0}, "LDA against r²SCAN+rVV10": {"on_each_member's_sign": {"agree": 3, "disagree": 0}, "on_each_pair's_order": {"agree": 3, "disagree": 0}, "mean_difference": 0.189, "mean_absolute_difference_as_percent_of_the_mean_size": 4.9, "mean_absolute_difference_in_changes_between_members_as_percent_of_their_mean_size": 54.5}, "one-shot HSE06 against r²SCAN+rVV10": {"on_each_member's_sign": {"agree": 3, "disagree": 0}, "on_each_pair's_order": {"agree": 3, "disagree": 0}, "mean_difference": 0.417, "mean_absolute_difference_as_percent_of_the_mean_size": 10.7, "mean_absolute_difference_in_changes_between_members_as_percent_of_their_mean_size": 48.2}}}, {"quantity": "the vacuum's level beside the polarisation's negative face, over that beside its positive one, in eV", "methods_and_checks": ["Single points, in VASP unless another code is named, on r²SCAN+rVV10 structures that the learned potential PET-MAD searched, at 0 K with static nuclei. One-shot HSE06 is HSE06's energy and levels on r²SCAN+rVV10's orbitals, without self-consistency. It hasn't been checked against measurements. A search with twice the effort, from another seed, found a lower form, by over 0.02 J/m², in 3 of 34 films with an ending or moved ions that keep their phase. The largest gain was 0.09 J/m², or 8% of their mean surface energy. The records give the forms so found, but a film with no such start may have missed as much. With hydrogen on the faces, the levels depend on which of several nearly tied arrangements is lowest. In 33 of our first 94 watered films with several forms, those within 0.1 eV of each other differed by over 0.5 eV in the vacuum's step, and by up to 1.9 eV, or 30% of an ionisation energy."], "members": [{"member": "HfO2", "note": "Its faces have over 11 μC/cm² of uncancelled charge. The bare film that its change counts from is only metastable, 0.27 J/m² over one that has left the phase, in r²SCAN+rVV10.", "r²SCAN+rVV10": 0.93, "r²SCAN": 0.93, "PBEsol": 0.86, "LDA": 0.87}, {"member": "ZrO2", "note": "Its faces have over 11 μC/cm² of uncancelled charge. The bare film that its change counts from is only metastable, 0.24 J/m² over one that has left the phase, in r²SCAN+rVV10.", "r²SCAN+rVV10": 0.83, "r²SCAN": 0.84, "PBEsol": 0.77, "LDA": 0.79}, {"member": "Hf0.5Zr0.5O2", "note": "Its faces have over 11 μC/cm² of uncancelled charge. The bare film that its change counts from is only metastable, 0.21 J/m² over one that has left the phase, in r²SCAN+rVV10.", "r²SCAN+rVV10": 0.7, "r²SCAN": 0.7, "PBEsol": 0.62, "LDA": 0.6}], "agreement": {"margin": 0.05, "all methods": {"on_each_member's_sign": {"agree": 3, "disagree": 0}, "on_each_pair's_order": {"agree": 3, "disagree": 0}}, "r²SCAN against r²SCAN+rVV10": {"on_each_member's_sign": {"agree": 3, "disagree": 0}, "on_each_pair's_order": {"agree": 3, "disagree": 0}, "mean_difference": 0.00333, "mean_absolute_difference_as_percent_of_the_mean_size": 0.4, "mean_absolute_difference_in_changes_between_members_as_percent_of_their_mean_size": 4.3}, "PBEsol against r²SCAN+rVV10": {"on_each_member's_sign": {"agree": 3, "disagree": 0}, "on_each_pair's_order": {"agree": 3, "disagree": 0}, "mean_difference": -0.07, "mean_absolute_difference_as_percent_of_the_mean_size": 8.5, "mean_absolute_difference_in_changes_between_members_as_percent_of_their_mean_size": 8.7}, "LDA against r²SCAN+rVV10": {"on_each_member's_sign": {"agree": 3, "disagree": 0}, "on_each_pair's_order": {"agree": 3, "disagree": 0}, "mean_difference": -0.0667, "mean_absolute_difference_as_percent_of_the_mean_size": 8.1, "mean_absolute_difference_in_changes_between_members_as_percent_of_their_mean_size": 26.1}}}, {"quantity": "the polar shift in the film's middle, as a percentage of the crystal's", "methods_and_checks": ["Single points, in VASP unless another code is named, on r²SCAN+rVV10 structures that the learned potential PET-MAD searched, at 0 K with static nuclei. One-shot HSE06 is HSE06's energy and levels on r²SCAN+rVV10's orbitals, without self-consistency. It hasn't been checked against measurements. A search with twice the effort, from another seed, found a lower form, by over 0.02 J/m², in 3 of 34 films with an ending or moved ions that keep their phase. The largest gain was 0.09 J/m², or 8% of their mean surface energy. The records give the forms so found, but a film with no such start may have missed as much. With hydrogen on the faces, the levels depend on which of several nearly tied arrangements is lowest. In 33 of our first 94 watered films with several forms, those within 0.1 eV of each other differed by over 0.5 eV in the vacuum's step, and by up to 1.9 eV, or 30% of an ionisation energy."], "members": [{"member": "HfO2", "note": "Its faces have over 11 μC/cm² of uncancelled charge. The bare film that its change counts from is only metastable, 0.27 J/m² over one that has left the phase, in r²SCAN+rVV10.", "r²SCAN+rVV10": 83.0}, {"member": "ZrO2", "note": "Its faces have over 11 μC/cm² of uncancelled charge. The bare film that its change counts from is only metastable, 0.24 J/m² over one that has left the phase, in r²SCAN+rVV10.", "r²SCAN+rVV10": 82.0}, {"member": "Hf0.5Zr0.5O2", "note": "Its faces have over 11 μC/cm² of uncancelled charge. The bare film that its change counts from is only metastable, 0.21 J/m² over one that has left the phase, in r²SCAN+rVV10.", "r²SCAN+rVV10": 85.0}]}]}